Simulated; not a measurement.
{"formula": "Mg3FeAl12Si4O24(BO3)4", "space_group": "Pm", "property": "band gap and magnetic moments under pressure", "method": {"name": "r²SCAN+U (U = 2.5 eV on Fe), from cells of slightly less and more volume with the shape and atoms relaxed, at 0 K", "program": "dft", "known_error": "In our tests of r²SCAN on nine mostly stiff crystals without moments, the gap's dE/d ln V was on average 1.0 eV from the measured one and its dE/dP 7 meV per GPa, though a soft crystal's error per GPa can be many times that, and those tests say nothing of a magnet's slopes."}, "notes": ["The remaining notes are on the crystal's structure and ground state.", "In our tests on oxides, the gap in r²SCAN with a U missed measured ones by 0.5 eV on average, and was about as often too wide as too narrow.", "r²SCAN+U can choose the wrong magnetic order, or give one to a crystal that really has none."], "caution": "Some of these results are doubtful; see the notes after them.", "structure": {"cell": {"a": 10.348, "b": 5.759, "c": 11.003, "beta": 90.19}, "sites": [["Mg", "1a", 0.0004, 0, -0.0007], ["Mg", "1a", 0.3147, 0, 0.5004], ["Mg", "1b", 0.4995, 0.5, 0.9381], ["Fe", "1b", 0.8077, 0.5, 0.4364], ["Al", "1a", 0.1339, 0, 0.7716], ["Al", "1a", 0.1821, 0, 0.2712], ["Al", "1b", 0.6344, 0.5, 0.1651], ["Al", "1b", 0.6811, 0.5, 0.6694], ["Al", "2c", 0.4085, 0.2498, 0.2195], ["Al", "2c", 0.4069, 0.2499, 0.7199], ["Al", "2c", 0.909, 0.2499, 0.2171], ["Al", "2c", 0.9075, 0.2497, 0.7191], ["Si", "1a", 0.3415, 0, 0.9564], ["Si", "1a", 0.975, 0, 0.4552], ["Si", "1b", 0.4709, 0.5, 0.4833], ["Si", "1b", 0.8414, 0.5, 0.9817], ["B", "1a", 0.6576, 0, 0.2197], ["B", "1a", 0.6582, 0, 0.7205], ["B", "1b", 0.1562, 0.5, 0.7187], ["B", "1b", 0.1598, 0.5, 0.2177], ["O", "1a", 0.0276, 0, 0.195], ["O", "1a", 0.1335, 0, 0.4308], ["O", "1a", 0.183, 0, 0.9312], ["O", "1a", 0.2887, 0, 0.6975], ["O", "1a", 0.3618, 0, 0.3197], ["O", "1a", 0.3826, 0, 0.0995], ["O", "1a", 0.5282, 0, 0.7164], ["O", "1a", 0.7874, 0, 0.215], ["O", "1a", 0.9327, 0, 0.5979], ["O", "1a", 0.9548, 0, 0.8186], ["O", "1b", 0.03, 0.5, 0.2198], ["O", "1b", 0.2861, 0.5, 0.723], ["O", "1b", 0.4334, 0.5, 0.3396], ["O", "1b", 0.4551, 0.5, 0.1192], ["O", "1b", 0.5256, 0.5, 0.7425], ["O", "1b", 0.629, 0.5, 0.5105], ["O", "1b", 0.6827, 0.5, 0.0057], ["O", "1b", 0.7908, 0.5, 0.2361], ["O", "1b", 0.8602, 0.5, 0.6215], ["O", "1b", 0.8821, 0.5, 0.839], ["O", "2c", 0.0882, 0.295, 0.7177], ["O", "2c", 0.228, 0.2951, 0.2177], ["O", "2c", 0.4, 0.2276, 0.8905], ["O", "2c", 0.413, 0.2724, 0.5491], ["O", "2c", 0.5893, 0.2051, 0.2207], ["O", "2c", 0.7265, 0.2045, 0.7214], ["O", "2c", 0.9004, 0.2715, 0.0467], ["O", "2c", 0.9184, 0.228, 0.3873]], "relaxed_in": "r²SCAN+U (U = 2.5 eV on Fe)", "starting_structure": "a calculated one from the Materials Project"}, "values": {"gap_slope_with_pressure_meV_per_GPa": -5.5, "gap_slope_with_log_volume_eV": 0.83, "least_direct_gap_slope_with_log_volume_eV": 0.83, "log_moment_slope_with_log_volume": 0.0, "hydrostatic_bulk_modulus_GPa": 150}, "ground_state": {"method": "r²SCAN+U", "program": "dft", "energy_above_hull_meV_per_atom": 0, "band_gap_eV": 3.33, "magnetic_order": "antiferromagnetic"}, "notes_on_the_results": {"notes": ["With 2% less and more volume (steps of 0.02 in ln V), and the shape and atoms relaxed, in the same magnetic order, the pressure changes by +3.11 and −2.91 GPa, which is a bulk modulus of 150 GPa. Each 1% of volume changes a by 0.20%, b by 0.33% and c by 0.47%, and the angles too.", "The r²SCAN+U gap changes by −17 meV when squeezed and by +16 meV when stretched, so dE/d ln V is 0.83 eV and dE/dP is −5.5 meV per GPa.", "The gap stays direct, so the least direct gap has nearly the same slope.", "The integral of the spin density's size, which is 0.07 μB per atom, changes by −0.01% when squeezed and by 0.00% when stretched, so d ln m/d ln V is 0.00.", "A slope of under 1 eV in the volume is within the method's error, so even its sign is unsure."]}, "run_times": {"this_property": ["r²SCAN+U relaxation in a fixed cell, 7 runs (120 atoms, 36 k-points, spin-polarised): from 3.7 min (3 steps) to 17 min (5 steps) on 16 vCPUs, summing to 61 min.", "r²SCAN+U single point with band energies, 3 runs (120 atoms, 36 k-points, bands at 67 k-points, spin-polarised): 11 to 16 min each on 16 vCPUs (Intel Xeon), summing to 42 min.", "Together these used 27 vCPU-hours."]}}